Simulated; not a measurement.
{"material": "amorphous SiO₂/largely crystalline HfO₂ with an oxide layer of 75% Eu and 25% Ga", "family": "dipole layers between amorphous silica and largely crystalline hafnia", "design": {"dopant": "Ga", "codopant": "Eu", "share": 75}, "added_cations_1e14_per_cm2": {"Eu": 5.44, "Ga": 1.81}, "method": "Learned potentials made this structure. NEP89 quenched the two films, and PET-MAD relaxed them, and then, with every mass set to 25 u, melted the middle of the stack at 5000 K, held it at 3200 K for 4.5 ps, cooled it to 1400 K in 9 ps and then to 100 K, and relaxed it. r²SCAN in VASP at 420 eV (PAW, Γ point, dipole correction) then relaxed it for up to 12 steps, towards 0.12 eV/Å. Atoms tagged 0 stayed where the potentials put them, and those tagged 2 moved as one body. A threshold shift is the vacuum step of a blank, which is the same stack with a layer of HfO₂, less this stack's. The learned potential is poor for open 4f shells, so it melted Y in place of Eu, and only the DFT relaxation tells the two apart. There Eu is trivalent, with its 4f electrons held in the core, so their levels are left out of the gap. Our DFT code has no PAW file of Eu, Gd or Yb with 4f in the core, so VASP calculated these cells. The undoped ones are our DFT code's.", "check_against_measurements": "This method missed its check: for six elements, differences between mean shifts were 0.32 V off, where 0.25 was allowed and predicting no change gives 0.44. That supports a large change's direction, and not its size. The other quantities are unchecked. No measured shift was compared for Eu. No measured shift was compared for Ga.", "limits": "There is no silicon channel, gate metal or fixed charge, and the layer was put at the interface by hand. The potentials have no explicit long-range electrostatics. PET-MAD's energies favour large dipoles more than r²SCAN's do, so it probably exaggerates differences between layers. The slab's free faces can set its gap. The melt's height is fixed by an assumed volume for each oxide, which the added thickness mostly repeats.", "note": "This is one small glass. Its step scatters from glass to glass by 0.6 to 1.2 V, depending on the layer, so only the mean of many is a prediction. A state's shares are of its weight inside VASP's PAW spheres, and another division would give other shares.", "zero_of_the_shifts": "The blank only adds HfO₂ to HfO₂, which should shift nothing, yet its vacuum step lies 0.26 ± 0.05 V from that of the stack with no layer, for an unknown cause. So the zero of these shifts is unsure by about that much, and those from the blank were mostly more negative than the measured ones.", "threshold_shift_of_all_cells_V": {"mean": -0.338, "standard_error": 0.074, "cells": 128, "mean_from_the_stack_with_no_layer": -0.073}, "r2SCAN": {"vacuum_step_hafnia_less_silica_eV": -1.814, "slab_gap_eV": 4.246, "highest_filled_state_shares": {"O": 0.94, "Si": 0.01, "Hf": 0.0, "Eu": 0.05, "Ga": 0.0}, "lowest_empty_state_shares": {"O": 0.23, "Si": 0.0, "Hf": 0.51, "Eu": 0.1, "Ga": 0.16}, "threshold_shift_V": 0.222, "largest_force_left_eV_per_angstrom": 0.162, "dopants": {"Eu": {"effective_coordination_number": 5.21, "oxygen_bond_angstrom": 2.302, "share_of_its_oxygens_on_Si": 0.45, "share_of_its_oxygens_on_Hf": 0.59}, "Ga": {"effective_coordination_number": 3.85, "oxygen_bond_angstrom": 1.877, "share_of_its_oxygens_on_Si": 0.25, "share_of_its_oxygens_on_Hf": 0.75}}, "Si_O_Si_bridges": 41, "oxygens_on_one_Si": 13, "O_O_bonds": 0}, "structure_from_the_learned_potentials": {"cell_angstrom": [10.5, 10.5, 29.0], "elements": "O O O Si O Si O Si O O O Si Si O Si O Si O O Si O O O Si Si O O O Si Si O Si O Si O Si O Si O Si O O Si O Si O O O O Si O O O O O O O O O O Si O Si O Si O O O O O Si O O O O O Hf O Hf Hf Hf Hf O O O O Hf O O Hf O O Hf O O Hf O O Hf O O O Hf O O O O Hf O Hf Hf O O O Hf O Hf O Hf O Hf O O Hf O O O O O O O O O O Hf Hf O Hf O Hf O O Hf O Eu O Eu O O Ga Eu O O O Ga O O Eu O Eu O O Eu O", "tags": "00010110010111000001011011011100011010101001101101001010110000110101000111112111221121212222221222112111212122122211121211122221211211212212211211111111111111111111", "positions_angstrom": [[5.747, 2.725, 7.519], [1.735, 3.892, 5.551], [0.318, 4.396, 7.697], [6.24, 3.105, 8.987], [6.294, 5.914, 7.38], [3.541, 4.198, 10.329], [0.377, 4.106, 10.306], [0.259, 4.372, 6.07], [9.318, 0.576, 5.289], [6.065, 6.702, 12.197], [5.131, 6.697, 5.284], [9.697, 8.671, 11.427], [1.01, 4.906, 9.056], [9.52, 10.184, 11.998], [8.843, 1.992, 5.949], [10.344, 5.91, 5.667], [7.461, 5.685, 8.482], [9.013, 8.357, 5.929], [1.593, 8.544, 7.653], [6.715, 1.864, 11.525], [6.5, 4.325, 5.329], [6.776, 1.88, 9.927], [0.301, 2.15, 12.107], [5.953, 2.95, 5.93], [1.262, 8.06, 9.169], [5.25, 8.93, 10.051], [3.918, 0.04, 8.516], [8.111, 8.124, 11.474], [7.511, 6.576, 11.35], [4.087, 8.915, 8.962], [9.634, 3.344, 5.459], [9.035, 6.769, 6.131], [1.346, 0.962, 8.322], [1.083, 3.508, 11.671], [4.795, 9.968, 13.911], [6.416, 5.857, 5.75], [10.472, 8.696, 9.969], [2.049, 9.017, 6.17], [6.839, 0.495, 12.213], [10.226, 0.905, 8.352], [7.071, 6.445, 9.817], [4.352, 7.884, 7.622], [3.193, 3.701, 6.279], [0.871, 6.499, 9.17], [4.416, 6.396, 12.391], [0.735, 9.336, 5.313], [2.729, 8.398, 9.787], [3.902, 5.522, 11.176], [9.304, 1.963, 7.518], [5.086, 9.108, 15.227], [8.743, 6.346, 7.704], [9.842, 10.011, 7.626], [1.003, 4.564, 12.844], [4.4, 3.028, 5.366], [6.454, 3.18, 12.309], [3.531, 5.275, 6.76], [4.953, 3.647, 9.791], [2.607, 4.62, 9.096], [7.236, 1.981, 5.614], [2.794, 10.474, 6.278], [9.833, 9.723, 6.025], [7.792, 6.409, 5.176], [0.212, 0.674, 11.431], [6.2, 2.977, 15.74], [3.943, 6.858, 6.386], [10.03, 1.008, 9.947], [7.516, 4.09, 8.798], [1.543, 10.358, 11.852], [2.828, 7.73, 5.573], [3.059, 2.506, 7.401], [2.815, 0.906, 7.631], [6.347, 8.08, 15.017], [5.475, 0.405, 19.583], [0.645, 2.767, 18.018], [9.267, 7.377, 16.502], [9.466, 8.083, 19.939], [0.495, 5.633, 23.394], [9.038, 10.079, 16.324], [9.484, 3.905, 17.257], [0.612, 1.623, 19.657], [2.246, 8.297, 22.289], [7.494, 5.634, 23.394], [3.906, 8.438, 18.193], [3.74, 8.162, 15.448], [7.496, 6.886, 21.81], [3.767, 7.844, 12.481], [9.244, 8.297, 22.292], [5.804, 2.876, 20.184], [7.493, 4.162, 22.006], [5.742, 3.046, 22.296], [0.494, 9.412, 22.006], [9.243, 4.486, 23.821], [7.496, 0.381, 23.4], [7.492, 1.635, 21.818], [7.931, 5.663, 14.56], [0.494, 0.38, 23.4], [5.749, 9.734, 23.821], [2.244, 4.484, 23.824], [0.663, 6.532, 16.391], [2.263, 2.871, 20.173], [7.497, 9.415, 22.003], [5.585, 8.078, 20.163], [7.384, 6.72, 16.144], [4.156, 2.838, 17.978], [5.739, 1.678, 23.772], [1.617, 10.424, 16.401], [2.243, 6.926, 23.762], [0.603, 6.862, 19.728], [5.744, 6.929, 23.764], [3.993, 5.633, 23.392], [5.867, 4.035, 17.543], [3.991, 4.16, 22.004], [9.242, 9.732, 23.824], [9.246, 1.676, 23.772], [2.136, 9.493, 18.1], [7.215, 7.975, 17.835], [5.82, 9.222, 18.526], [2.242, 1.674, 23.775], [9.091, 8.859, 18.011], [5.742, 4.488, 23.818], [4.054, 1.81, 19.703], [4.707, 5.381, 18.674], [7.689, 10.383, 18.585], [2.242, 3.043, 22.299], [0.494, 6.885, 21.809], [3.995, 6.886, 21.809], [2.247, 9.731, 23.819], [1.104, 7.236, 14.659], [9.247, 6.927, 23.766], [0.032, 0.012, 18.548], [2.155, 8.219, 20.11], [0.494, 1.633, 21.817], [2.298, 5.703, 19.852], [0.16, 5.394, 18.306], [9.242, 3.045, 22.298], [3.954, 6.907, 19.69], [3.991, 1.634, 21.817], [5.747, 8.297, 22.29], [7.743, 5.004, 17.412], [3.996, 0.381, 23.399], [3.999, 9.413, 22.006], [9.236, 2.388, 20.078], [7.351, 1.547, 19.742], [0.494, 4.16, 22.007], [2.404, 4.257, 18.293], [0.106, 7.78, 12.406], [10.004, 5.864, 13.481], [2.568, 5.694, 16.59], [8.506, 5.516, 11.914], [10.476, 0.721, 16.608], [5.779, 9.126, 12.086], [5.536, 5.574, 16.114], [4.315, 5.586, 13.807], [2.669, 3.188, 11.257], [3.917, 6.334, 15.531], [7.318, 2.541, 18.019], [9.363, 2.162, 16.188], [7.327, 1.087, 16.341], [2.497, 0.502, 19.32], [6.29, 4.382, 14.108], [10.263, 4.858, 15.733], [0.763, 7.993, 17.92], [2.004, 8.794, 13.312], [5.538, 10.039, 16.545]]}, "structure_after_r2SCAN": {"cell_angstrom": [10.5, 10.5, 29.0], "elements": "O O O Si O Si O Si O O O Si Si O Si O Si O O Si O O O Si Si O O O Si Si O Si O Si O Si O Si O Si O O Si O Si O O O O Si O O O O O O O O O O Si O Si O Si O O O O O Si O O O O O Hf O Hf Hf Hf Hf O O O O Hf O O Hf O O Hf O O Hf O O Hf O O O Hf O O O O Hf O Hf Hf O O O Hf O Hf O Hf O Hf O O Hf O O O O O O O O O O Hf Hf O Hf O Hf O O Hf O Eu O Eu O O Ga Eu O O O Ga O O Eu O Eu O O Eu O", "tags": "00010110010111000001011011011100011010101001101101001010110000110101000111112111221121212222221222112111212122122211121211122221211211212212211211111111111111111111", "positions_angstrom": [[5.747, 2.725, 7.519], [1.735, 3.892, 5.551], [0.318, 4.396, 7.697], [6.24, 3.11, 8.985], [6.294, 5.914, 7.38], [3.566, 4.216, 10.345], [0.406, 4.155, 10.338], [0.259, 4.372, 6.07], [9.318, 0.576, 5.289], [6.182, 6.674, 12.21], [5.131, 6.697, 5.284], [9.856, 8.674, 11.434], [1.023, 4.921, 9.054], [9.647, 10.172, 12.024], [8.843, 1.992, 5.949], [10.344, 5.91, 5.667], [7.461, 5.685, 8.482], [9.013, 8.357, 5.929], [1.593, 8.544, 7.653], [6.875, 1.921, 11.528], [6.5, 4.325, 5.329], [6.78, 1.896, 9.934], [0.286, 2.188, 12.095], [5.953, 2.95, 5.93], [1.31, 8.058, 9.165], [5.314, 8.95, 10.029], [3.918, 0.04, 8.516], [8.293, 8.057, 11.515], [7.645, 6.528, 11.393], [4.129, 8.922, 8.957], [9.634, 3.344, 5.459], [9.035, 6.769, 6.131], [1.346, 0.962, 8.322], [1.132, 3.511, 11.676], [4.895, 10.129, 13.852], [6.416, 5.857, 5.75], [10.545, 8.747, 9.95], [2.049, 9.017, 6.17], [7.093, 0.553, 12.202], [10.226, 0.905, 8.352], [7.191, 6.413, 9.865], [4.352, 7.884, 7.622], [3.193, 3.701, 6.279], [0.862, 6.514, 9.167], [4.519, 6.417, 12.419], [0.735, 9.336, 5.313], [2.782, 8.37, 9.78], [3.947, 5.49, 11.271], [9.304, 1.963, 7.518], [5.326, 9.382, 15.216], [8.743, 6.346, 7.704], [9.842, 10.011, 7.626], [1.162, 4.525, 12.89], [4.4, 3.028, 5.366], [6.642, 3.229, 12.326], [3.531, 5.275, 6.76], [4.976, 3.689, 9.791], [2.63, 4.678, 9.123], [7.236, 1.981, 5.614], [2.794, 10.474, 6.278], [9.833, 9.723, 6.025], [7.792, 6.409, 5.176], [0.258, 0.72, 11.4], [6.584, 3.328, 15.798], [3.943, 6.858, 6.386], [10.014, 1.022, 9.945], [7.516, 4.09, 8.798], [1.65, 10.49, 11.758], [2.828, 7.73, 5.573], [3.059, 2.506, 7.401], [2.815, 0.906, 7.631], [6.618, 8.386, 14.972], [5.846, 0.77, 19.575], [0.977, 3.01, 18.052], [9.566, 7.707, 16.596], [9.823, 8.42, 19.979], [0.867, 5.975, 23.42], [9.503, 10.413, 16.406], [9.758, 4.215, 17.393], [0.992, 1.925, 19.724], [2.618, 8.639, 22.316], [7.866, 5.976, 23.42], [4.239, 8.773, 18.242], [4.016, 8.41, 15.514], [7.868, 7.228, 21.837], [3.932, 7.894, 12.468], [9.616, 8.639, 22.318], [6.175, 3.201, 20.236], [7.865, 4.504, 22.032], [6.113, 3.388, 22.322], [0.866, 9.754, 22.033], [9.615, 4.828, 23.848], [7.868, 0.723, 23.426], [7.864, 1.977, 21.845], [8.248, 6.008, 14.654], [0.866, 0.722, 23.427], [6.121, 10.076, 23.848], [2.616, 4.825, 23.85], [0.927, 6.835, 16.448], [2.623, 3.191, 20.223], [7.869, 9.756, 22.029], [5.941, 8.45, 20.179], [7.675, 7.076, 16.188], [4.569, 3.17, 18.036], [6.111, 2.02, 23.799], [2.0, 10.778, 16.512], [2.614, 7.268, 23.788], [0.949, 7.194, 19.768], [6.116, 7.27, 23.79], [4.365, 5.975, 23.418], [6.244, 4.395, 17.569], [4.363, 4.502, 22.03], [9.614, 10.074, 23.851], [9.618, 2.018, 23.799], [2.467, 9.811, 18.179], [7.528, 8.369, 17.833], [6.13, 9.581, 18.532], [2.614, 2.015, 23.801], [9.431, 9.196, 18.057], [6.114, 4.83, 23.844], [4.422, 2.141, 19.748], [5.072, 5.754, 18.694], [8.03, 10.753, 18.584], [2.614, 3.385, 22.325], [0.866, 7.227, 21.835], [4.366, 7.228, 21.835], [2.619, 10.073, 23.846], [1.311, 7.51, 14.702], [9.619, 7.268, 23.792], [0.411, 0.291, 18.679], [2.502, 8.567, 20.159], [0.866, 1.975, 21.843], [2.654, 6.075, 19.859], [0.443, 5.679, 18.414], [9.614, 3.387, 22.324], [4.315, 7.261, 19.72], [4.363, 1.976, 21.843], [6.119, 8.639, 22.316], [8.063, 5.401, 17.471], [4.368, 0.722, 23.426], [4.371, 9.755, 22.032], [9.612, 2.737, 20.12], [7.718, 1.909, 19.773], [0.866, 4.502, 22.033], [2.746, 4.56, 18.296], [0.354, 7.825, 12.354], [10.272, 5.988, 13.549], [2.828, 6.01, 16.603], [8.534, 5.441, 12.093], [10.887, 1.137, 16.729], [5.987, 9.164, 12.079], [5.861, 5.898, 16.146], [4.492, 5.708, 13.89], [2.692, 3.155, 11.211], [4.213, 6.592, 15.569], [7.752, 2.953, 18.08], [9.716, 2.521, 16.252], [7.702, 1.397, 16.371], [2.875, 0.849, 19.351], [6.644, 4.666, 14.039], [10.545, 5.146, 15.859], [1.121, 8.283, 17.966], [2.266, 9.038, 13.326], [5.806, 10.326, 16.514]]}, "run_times": ["melt and quench of 2 cells with the learned potential PET-MAD, 64 runs (164 atoms): 2,820 to 4,438 s each on 4 vCPUs (AMD EPYC, Intel Xeon).", "r²SCAN relaxation in VASP, 128 runs (164 atoms): 998 to 4,667 s each on 16 vCPUs (AMD EPYC, Intel Xeon).", "HSE06 single point in VASP, 4 runs (164 atoms): 1,735 to 1,908 s each on 16 vCPUs (AMD EPYC, Intel Xeon)."]}